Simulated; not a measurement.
{"formula": "Ag4Au5Sn", "space_group": "P4/mmm", "property": "Mössbauer parameters", "of": {"nucleus": "119Sn"}, "method": {"name": "r²SCAN", "program": "dft", "known_error": "In our tests its isomer shifts missed 27 measured ones by 0.12 mm/s on average, and its splittings were typically a quarter off, and too large for tin(II)."}, "notes": ["The parameters are for atoms at rest. Velocities are for the γ ray of 23.87 keV. The splitting has the sign of eQVzz, for the excited level's tabulated quadrupole moment Q of −132 mb (Stone, IAEA, INDC(NDS)-0833, 2021).", "The isomer shift is against CaSnO₃ or SnO₂, from the density at the nucleus by a straight line that is fitted to the measured shifts of 27 sites. How well it ranks similar crystals hasn't been tested.", "Spin–orbit coupling is left out, which can move the gradients at and beside Au and Sn. In our tests it moved some heavy elements' by next to nothing, and Bi's in Bi₂Se₃ by over half."], "structure": {"cell": {"a": 3.552, "c": 14.538}, "sites": [["Ag", "2g", 0, 0, 0.098], ["Ag", "2g", 0, 0, 0.2934], ["Au", "1c", 0.5, 0.5, 0], ["Au", "2h", 0.5, 0.5, 0.195], ["Au", "2h", 0.5, 0.5, 0.3922], ["Sn", "1b", 0, 0, 0.5]], "relaxed_in": "r²SCAN", "starting_structure": "a calculated one from the Alexandria database"}, "values": {"sites": {"Sn": {"isomer_shift_mm_per_s": 2.57, "quadrupole_splitting_mm_per_s": 0.53, "Vzz_1e21_V_per_m2": -6.41, "asymmetry": 0, "Vzz_axis": "along c (towards a neighbouring Ag)"}}}, "ground_state": {"method": "r²SCAN", "program": "dft", "energy_above_hull_meV_per_atom": 58, "magnetic_order": "none"}, "notes_on_the_results": {"notes": ["At Sn, a coarser mesh of k-points changes the quadrupole splitting by 0.10 mm/s.", "By Löwdin's projections, Sn's valence shell holds 1.74 s and 2.71 p electrons, of which the p orbital along the axis of Vzz holds 1.01 electrons, and the two across it 0.85 each on average. These counts move charge from anions to cations, so they compare only between sites with like neighbours, and to about 0.03 electron. In our tests an imbalance of under 0.2 electron followed the gradient poorly. In a few test crystals an s electron was worth about +3.6 mm/s of shift, and a p electron −0.4."]}, "run_times": {"this_property": ["r²SCAN single point with electric field gradients (10 atoms, 2,048 k-points): 21 s on 16 vCPUs (AMD EPYC).", "r²SCAN single point with electric field gradients (10 atoms, 972 k-points): 42 s on 4 vCPUs (AMD EPYC).", "r²SCAN single point (10 atoms, 484 k-points): 29 s on 4 vCPUs (AMD EPYC).", "Together these used 10 vCPU-minutes."]}}